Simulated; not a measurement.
{"formula": "MgCdSe2", "space_group": "R3m", "property": "self-trapping of a carrier as a small polaron", "of": {"carrier": "electron"}, "method": {"name": "r²SCAN+rVV10 supercell at one k-point, searched from several distortions in PBEsol, with the carrier's self-interaction avoided by taking its energy from an orbital of the distorted, neutral cell and its forces from a run with a twentieth of it", "program": "VASP 6.6.1, with our DFT code for the permittivities", "known_error": "In 34 cases in oxides and halides, of which only three were free holes, it agreed with measurement on whether a carrier traps itself."}, "notes": ["A starting distortion around a single atom was calculated for Cd, and for no other element.", "The remaining notes are on the crystal's structure and ground state.", "The gap in r²SCAN+rVV10 is typically 20 to 30% too narrow, by our tests."], "caution": "Some of these results are doubtful; see the notes after them.", "structure": {"cell": {"a": 4.256, "c": 20.802}, "sites": [["Mg", "3a", 0, 0, 0], ["Cd", "3a", 0, 0, 0.4979], ["Se", "3a", 0, 0, 0.3709], ["Se", "3a", 0, 0, 0.8768]], "relaxed_in": "r²SCAN+rVV10", "starting_structure": "a calculated one from the Alexandria database"}, "values": {"trapping_energy_eV": 0.0}, "ground_state": {"method": "r²SCAN+rVV10", "program": "our DFT code", "energy_above_hull_meV_per_atom": 15, "magnetic_order": "none"}, "notes_on_the_results": {"notes": ["The supercell has 48 atoms, and its images lie 11.3 Å apart. In that cell, at one mean-value k-point, away from Γ, VASP relaxed two starting distortions with PBEsol, in which none bound the electron, and then the likeliest of them with r²SCAN+rVV10. In r²SCAN+rVV10, at that k-point, the undistorted cell's lowest empty orbital is 62% on Se and 34% on Cd, counting only what lies within spheres about the atoms, which would miss much of it if it is s-like.", "No self-trapped electron was found. From the likeliest starting structure it spread too far to count as localised in both functionals, even when the forces that it exerts on the atoms were artificially increased. So the trapping energy is given as 0. A large polaron, wider than the cell, isn't ruled out.", "Another form of this crystal is 1 meV per atom lower, so this one may be unstable to a distortion that this supercell can't hold."]}, "run_times": {"this_property": ["Our DFT code, r²SCAN single point, 2 runs (4 atoms): 6 s (108 k-points) and 9 s (392 k-points) on 4 vCPUs (AMD EPYC).", "Our DFT code, r²SCAN single point with band energies, 2 runs (4 atoms, 108 k-points): 6 s (bands at 3 k-points) and 9 s (bands at 68 k-points) on 4 vCPUs (AMD EPYC).", "Our DFT code, r²SCAN DFPT Γ-point phonons, permittivity and Born charges with their ground state (4 atoms, 196 k-points, further k-points of its own for the field's response): 69 s on 4 vCPUs (Intel Xeon)."]}}